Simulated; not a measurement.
{"formula": "Ca5Pt2", "space_group": "C2/c", "property": "orbital make-up of the electronic states", "method": {"name": "r²SCAN, with Löwdin's projections of the states", "program": "our DFT code", "known_error": "In our tests on 61 crystals, our DFT code and VASP agreed within 0.05 eV on a centre and 1 point on a share nine times in ten, but another choice of orbitals often changes a share by 10 to 60% of itself, and typically moves a centre by 0.1 eV, or by 0.3 for an early metal's d and 0.7 for a metal's p."}, "notes": ["Our DFT code projects the states on free atoms' orbitals, made orthogonal by Löwdin's method, and our own script averages over energy, so counts and shares are approximate.", "A shell's centre is the mean energy of the middle 80% of its filled states, over all its element's atoms, and its marks are the means around their 10% and 90% points. Its count includes its share of the bonds, so a formally empty shell has one too.", "Energies are from the Fermi level, and states are counted down to −12 eV. A shell may have gaps between its marks, so its centre is a mean and needn't be a level. Weight in a distant band can pull a mark far out, and the centre too.", "Densities of states are of both spins, and are converged to about 5%, except beside narrow peaks and in dips. Those at the Fermi level are averaged over about 0.1 eV, so beside a steep edge they take in its tail.", "The empty d shell of Ca is projected on for the shares, and not for the counts.", "The d shell of Ca is wide enough to take in part of the neighbours' states, so its weight at the Fermi level can be too high.", "These states are calculated without spin–orbit coupling, which would split Pt 5d."], "caution": "Some of these results are doubtful; see the notes after them.", "structure": {"cell": {"a": 16.141, "b": 6.672, "c": 7.614, "beta": 97.49}, "sites": [["Ca", "4e", 0, 0.0713, 0.25], ["Ca", "8f", 0.0891, 0.3935, 0.9173], ["Ca", "8f", 0.2169, 0.078, 0.3223], ["Pt", "8f", 0.111, 0.2142, 0.5838]], "relaxed_in": "r²SCAN", "starting_structure": "a calculated one from the Materials Project"}, "values": {"filled_shells": {"Pt 5d": {"electrons_per_atom": 9.6, "centre_eV": -3.12, "lower_mark_eV": -3.4, "upper_mark_eV": -2.9}}, "states_at_the_fermi_level_per_eV_per_atom": 0.53, "mean_states_per_eV_per_atom_in_ranges_from_the_fermi_level": {"−1.5 to 0 eV": 0.42, "−0.3 to 0 eV": 0.42, "0 to 0.3 eV": 0.57, "0 to 1.5 eV": 0.86}, "shares_at_the_fermi_level_percent": {"Ca 3d": 53, "Pt 5d": 5, "the rest": 42}, "states_at_the_fermi_level_per_eV_per_atom_of_its_element": {"Ca 3d": 0.4, "Pt 5d": 0.088}}, "ground_state": {"method": "r²SCAN", "program": "our DFT code", "energy_above_hull_meV_per_atom": 0, "magnetic_order": "none"}, "notes_on_the_results": {"notes": ["Within 1.5 eV of the Fermi level the density of states, per eV and atom and averaged over about 0.1 eV, is highest (1.24) at +1.15 eV. It stays above half of that from +0.28 to +1.33 eV. Within 1.5 eV of the Fermi level it is lowest (0.32) at −1.10 eV.", "The rest of the states lies in shells that aren't named, such as most elements' outer s, or in no orbital, as between the atoms. At the Fermi level it is so large that the named shells are a poor description. Most metals' empty p shells aren't projected on, so their neighbours' counts and shares take in part of that weight."]}, "run_times": {"this_property": ["Our DFT code, r²SCAN single point with density of states, 2 runs (14 atoms, 180 k-points, 1,089-point k-mesh for the density of states): 67 to 68 s each on 16 vCPUs (AMD EPYC).", "Of these, the runs added for the analysis of the shells (methods run: r²SCAN) used 18 vCPU-minutes.", "Of these, the runs added for the analysis of the Fermi level (methods run: r²SCAN) used 18 vCPU-minutes.", "A calculation may also rest on runs that weren't added for it."]}}